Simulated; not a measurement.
{"formula": "TiO2", "space_group": "P4_2/mnm", "property": "relaxed structure and ground state", "method": {"name": "PBE", "program": "dft", "in_general": "The crystal is relaxed with density functional theory in a plane-wave PAW code, using PBE, a GGA functional, with spin. DFT starts from a learned potential's guess (PET-MAD or PET-OMat) where that lies near the starting structure, and from the starting structure too where the guess goes far. A few collinear magnetic orders are tried wherever a moment survives, and the relaxation keeps the starting symmetry unless such an order lowers it. All this is at 0 K, for perfectly ordered crystals, without zero-point energy, spin–orbit coupling, a Hubbard U or long-range dispersion forces."}, "structure": {"cell": {"a": 4.644, "c": 2.964}, "sites": [["Ti", "2a", 0, 0, 0], ["O", "4f", 0.3051, 0.3051, 0]], "relaxed_in": "PBE", "starting_structure": "a measured one from the Crystallography Open Database", "before_relaxation": {"space_group": "P4_2/mnm", "cell": {"a": 4.592, "c": 2.957}, "sites": [["Ti", "2a", 0, 0, 0], ["O", "4f", 0.305, 0.305, 0]]}}, "values": {"volume_Å3_per_atom": 10.65, "density_g_per_cm3": 4.15, "formation_energy_eV_per_atom": -3.015, "band_gap_eV": 1.86, "least_direct_gap_eV": 1.86, "magnetic_order": "none"}, "measured": ["Measured at 300 K: a = 4.592 Å and c = 2.957 Å (Swope et al., American Mineralogist 80, 448, 1995; COD 9001681). The relaxed volume is 2.5% larger. In the measured cell, the relaxed fractional coordinates put every atom within 0.01 Å of its measured place."], "notes_on_the_results": {"notes": ["Relaxed TiO₂: space group P4_2/mnm, 6 atoms in the primitive cell, 10.65 Å³ per atom, 4.15 g/cm³", "Neighbours: Ti has 6 O (4 at 1.96 and 2 at 2.00 Å) [TiO₆ octahedron, angles 82 to 98°]. O has 3 Ti (2 at 1.96 and 1 at 2.00 Å). The shortest Ti–Ti distance is 2.96 Å.", "Formation energy: −3.015 eV per atom, from hcp Ti (space group P6_3/mmc) and O₂ molecules.", "Magnetism: no moments survive from a start with parallel spins.", "Band gap (PBE): 1.86 eV, direct, at Γ."]}, "run_times": {"this_calculation": ["PBE single point, 2 runs (6 atoms): 2 s (144 k-points, spin-polarised) and 5 s (576 k-points) on 4 vCPUs.", "PBE relaxation (6 atoms, 144 k-points, 6 steps): 4 s on 4 vCPUs (AMD EPYC).", "PBE single point with band energies, 2 runs (6 atoms, 128 k-points): 1 s (bands at 31 k-points) and 8 s (bands at 108 k-points) on 4 vCPUs.", "Together these used 80 vCPU-seconds."]}}